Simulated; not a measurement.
{"film": "amorphous Ga–Zn oxide (Ga:Zn = 1:1)", "defect": "an oxygen vacancy", "method": "Plane-wave PAW DFT in VASP 6.6.1, with the potentials In_d, Ga_d_GW, Zn, O and H, at 450 eV, in a periodic amorphous cell of about 72 metal atoms, made self-consistent at the one k-point (¼, ¼, ¼). Each run begins with a rough one in PBEsol, which in a charged cell gives a BRMIX warning, as it starts from neutral atoms. Every run is a single point at a structure that r²SCAN relaxed in our DFT code, in a cell that a learned potential had quenched. A defect's structure is a minimum from a search about one site. It needn't be the lowest there, nor its charge the stable one. The cell has one defect for about 100 O, and a uniform background cancels any charge. Its O are matched to the perfect film's by the least movement, which also names any vacant site, and a distance from the defect is from the nearest of that site and its H. r²SCAN and LAK are meta-GGAs, and HSE06 is a screened hybrid. A quadrupole coupling, as NMR sees it, is C_Q = eQV_zz/h, where V_zz is the largest principal value in size of the electric field gradient at the nucleus, with the atoms at rest and no spin. η is that tensor's asymmetry, from 0 to 1, and near 1 the sign of C_Q means little. Q is 2.85783 for ²H, −25.58 for ¹⁷O, 772 for ¹¹⁵In, 107 for ⁷¹Ga and 122 for ⁶⁷Zn, in mb (Pyykkö, Mol. Phys. 116, 1328, 2018), the last good to 8%. The cores are frozen, so their polarisation is left out. The atoms described are any H, any hydroxyl's O, the nearest metal to any H on metal and, where electrons are trapped, the nearby metal or pair of metals whose spheres gain most s electrons in r²SCAN. Beside an H, those must also match the metals that hold the electrons in our DFT code. If that leaves no O or no metal, the most changed one is added, which is that within 4 Å whose 1s level the defect moves most, up or down. In, Ga and Zn count as bonded to O within 2.65, 2.35 and 2.5 Å, and to H within 2.45, 2.2 and 2.25, and H to O within 1.3.", "film's_making": "The film is modelled by 8 cubic, periodic and stoichiometric cells of 162 atoms, with no surface and no hydrogen of their own. A learned potential cooled each from a melt, at 10 K/ps from 1,900 to 700 K, at no pressure. r²SCAN relaxed the cells to zero pressure, though a cube keeps a shear stress of about 1 GPa, and aged them: it put a vacancy (neutral, and +2) or a proton at each O, or a hydride beside each metal atom, relaxed, undid that and relaxed again, and kept any form that was over 0.04 eV lower with no O–O or metal–metal bond. A wider search can still find lower ones. A sputtered or ALD film isn't made so, and its structure may differ.", "known_errors": "Against PySCF's r²SCAN with all electrons in 11 small molecules, the gradients at In, Ga and Zn were on average 10 to 12% too small with the usual potentials, and 2 to 4% with semicore ones, which free the next s and p shells. With either they were about 4% too small at O, and 3% too large at H. In four cells of amorphous InGaZnO₄, semicore potentials raised In's by 10%, Ga's by 9% and Zn's by 4%. No value here is corrected for that. In five defects' cells with the usual potentials, a cutoff of 600 eV or four k-points moved an element's in r²SCAN by under 1% on average. No larger cell was tried, and no second code has repeated a film.", "lab_check": "Against seven measured couplings of Zn, Ga and O in crystalline oxides and hydroxides, r²SCAN's median miss was 20%, which misses our bar of 15%, LAK's 20% and HSE06's 18%. r²SCAN's were 20 to 26% too small at three Ga, 43% at the one Zn, and up to 17% too large at three O. With semicore potentials, which we tried afterwards, its median miss was 18%. We found none at In or H, or in a film.", "series": "Quadrupole couplings: oxygen vacancies in amorphous Ga–Zn oxide (Ga:Zn = 1:1)", "cell": {"name": "cell 3, site 80", "atoms_with_no_defect": "Ga36 Zn36 O90", "side_Å": 12.71, "film's_density_g/cm³": 5.17}, "charge": "+2", "metals_about_the_vacant_site_in_the_perfect_film": "Ga2Zn", "atoms_within_4_Å_of_the_defect_or_described_below,_by_their_numbers_in_this_cell,_xyz_in_Å": "the vacant site: 0.00 0.00 0.00; O 101: -0.95 -0.35 -1.44; Zn 39: -1.91 0.64 0.00; Ga 8: 0.72 -0.57 -2.02; O 157: -2.40 -1.24 0.87; Ga 24: 1.23 -0.98 2.38; O 115: -1.68 1.66 1.68; O 125: 1.56 -2.05 -1.33; O 83: 1.51 1.15 -2.22; O 76: -0.35 -0.73 3.13; O 118: -1.72 2.41 -1.39; O 143: 1.00 -2.62 1.69; Zn 55: 0.13 2.69 -1.91; O 100: 1.34 3.13 -0.56; O 102: 2.39 0.32 2.50; Ga 23: 1.02 -3.35 -0.09; Ga 30: -1.17 0.87 3.24; Zn 67: -2.62 -0.74 -2.32; O 111: 3.60 0.43 -0.55; Ga 33: 2.92 2.15 -0.91; Zn 71: -1.97 -3.17 0.77; O 159: -3.86 0.42 -0.71", "nuclei": [{"nucleus": "¹⁷O of atom 102", "is": "the most changed O within 4 Å", "neighbours_(and_how_many_O_each_metal_has)": "Ga at 1.75 Å (3 O), Zn at 1.89 Å (4 O), Zn at 1.91 Å (4 O)", "from_the_defect_Å": 3.47, "in_the_perfect_film": "Ga at 1.83 Å (4 O), Zn at 1.87 Å (4 O), Zn at 1.91 Å (4 O)", "moved_from_there_Å": 0.4, "in_the_perfect_film_in_r²SCAN": {"C_Q_MHz": 6.11, "η": 0.54}, "C_Q_MHz": {"r²SCAN": -5.26, "LAK": -4.92, "HSE06": -5.42}, "η": {"r²SCAN": 0.99, "LAK": 0.92, "HSE06": 1.0}}, {"nucleus": "⁷¹Ga of atom 24", "is": "the most changed metal within 4 Å", "neighbours": "O at 1.75, 1.76 and 1.79 Å; nearest metal Ga at 2.95 Å", "from_the_defect_Å": 2.86, "in_the_perfect_film": "O at 1.83, 1.83, 1.86 and 1.88 Å; nearest metal Ga at 3.04 Å", "moved_from_there_Å": 1.0, "in_the_perfect_film_in_r²SCAN": {"C_Q_MHz": 12.2, "η": 0.31}, "C_Q_MHz": {"r²SCAN": 61.0, "LAK": 60.9, "HSE06": 63.7}, "η": {"r²SCAN": 0.33, "LAK": 0.32, "HSE06": 0.34}}], "other_atoms_within_4_Å": {"columns": "the atom (and its neighbours), its distance from the defect in Å, C_Q in MHz in the perfect film in r²SCAN, the same here in r²SCAN, LAK and HSE06, and η here in r²SCAN", "rows": ["O 101 (GaZn2) 1.76 5.83 6.02 5.70 6.17 0.58", "Zn 39 (5 O) 2.01 -9.5 -15.5 -15.8 -16.1 0.63", "Ga 8 (4 O) 2.22 12.3 26.1 26.1 27.0 0.43", "O 157 (GaZn3) 2.84 -1.71 1.77 1.68 1.83 0.59", "O 115 (Ga2Zn) 2.90 4.36 5.15 4.82 5.33 0.37", "O 125 (Ga3) 2.90 6.30 6.26 5.80 6.50 0.43", "O 83 (Ga3Zn, was Ga2Zn) 2.92 3.64 2.48 2.38 2.60 0.88", "O 76 (Ga2, was Ga2Zn) 3.23 3.91 4.21 3.91 4.37 0.96", "O 118 (GaZn3) 3.27 -2.45 -2.96 -2.88 -3.07 0.88", "O 143 (Ga3) 3.28 5.30 6.08 5.71 6.27 0.29", "Zn 55 (4 O) 3.30 16.4 24.8 25.1 25.5 0.40", "O 100 (GaZn2) 3.45 4.93 4.12 3.71 4.33 0.87", "Ga 23 (4 O) 3.50 -12.2 18.3 18.3 19.1 0.75", "Ga 30 (4 O) 3.55 16.2 -17.6 -17.6 -18.4 0.67", "Zn 67 (4 O, was 3 O) 3.58 53.0 42.6 43.4 43.1 0.35", "O 111 (Ga2Zn) 3.67 -4.92 -4.86 -4.59 -5.07 0.64", "Ga 33 (5 O, was 4 O) 3.74 -20.2 -17.9 -18.0 -18.5 0.69", "Zn 71 (4 O) 3.81 18.2 21.9 22.2 22.6 0.92", "O 159 (Ga2Zn2, was Ga2Zn) 3.94 4.69 3.69 3.45 3.84 0.98"]}, "run_times": ["r²SCAN ground state, with core levels and field gradients, in VASP, 2 runs (161 to 162 atoms): 385 to 692 s each on 16 vCPUs (Intel Xeon).", "LAK ground state, with core levels and field gradients, in VASP (161 atoms): 638 s on 16 vCPUs (AMD EPYC).", "HSE06 ground state, with core levels and field gradients, in VASP (161 atoms): 3,370 s on 16 vCPUs (Intel Xeon)."]}